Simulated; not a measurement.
{"what": "The least recoil energy that knocks H off a surface, as in sputtering and in the ion step of plasma atomic layer etching", "surface": "4H-SiC(0001), with one OH on each top Si atom", "kick": "It's given to the H atom, along the outward normal.", "series": "Other records change the material, its ending, the modifier, its coverage, the kicked atoms or the angle.", "method": "Born–Oppenheimer molecular dynamics in plane-wave PAW DFT, with r²SCAN in VASP, a cutoff of 400 eV and no dipole correction. It has a shifted 2×2 mesh, Gaussian smearing of 0.08 eV, whose free energy it follows, and the PAW files C, H, O and Si.", "search": "The kicked atoms are given one common velocity, and the rest start still, at 0 K. Velocity Verlet moves them on VASP's forces, with no thermostat and a time step that keeps each move under about 0.1 Å. As bonds stretch, the electrons are solved again from spin-polarised starts, and a lower state is taken. A trial near the threshold then goes back to about where that state became the lower. The energy that it still gains is added to the outward motion of the kicked atoms and their ligands. A trial ends once the leading atom has turned back, or has come clear, with whatever it carries, by 2.5 Å more than the covalent radii's sum and at least 4 Å, or by 0.8 Å less once it's over the whole slab and pulled by under 0.2 eV/Å. One that does neither in 1.6 ps or 700 steps, or that nears the slab's next image, counts as not leaving. One that is clear counts as leaving if it has energy to spare. That is its kinetic energy along the normal, less the binding that remains and the numerical drift of the total energy, of which a hot molecule, or one with atoms that weren't kicked, is charged only its rise's share. The binding comes from the slab and the fragment calculated apart, each neutral and as it stands. Kicks are tried until one that takes it off and one that doesn't lie within 6%. That assumes that a stronger kick never does less, which can fail where the atom runs into others or can take them with it. Where that seemed likely, a weaker kick was tried too.", "limits": "This is one site and one direction, and counts only the first flight. What leaves is taken to be neutral, and the electrons stay in their lowest state that was found. Their total spin is free to change, which a real flight may be too quick for, and would then cost more. There are no vibrations, which would spread the threshold, and no spin–orbit coupling, which would lower it for a heavy open-shell atom. It isn't the ion energy at which sputtering begins, since an ion passes on only part of its energy, and that has to be turned outwards.", "check_against_measurements": "Three thresholds in r²SCAN were checked against electron-beam damage. A threshold's largest part is the energy to free an atom, which was checked by 24 elements' cohesive energies, without zero-point or spin–orbit terms. In r²SCAN those are a mean of 0.36 eV (6%) off, and the differences between elements 0.51 eV (25%), of which 94% have the right sign. The three thresholds meet the marks that were set beforehand, and those differences miss theirs, of 20%. Neither check has a surface of this sort, so it's unchecked.", "slab": "C₄₈H₂₄O₁₂Si₄₈, over 98 Å². The slab was cut from the bulk crystal, with 4 bilayers and an H-capped back. The lowest bilayer and its H are held. The best arrangements from annealing with the learned potential PET-MAD-S were at most 0.01 eV lower in DFT. The full, ordered layer is an idealised ending. It ends on a hexagonally stacked bilayer, which is one of this polytype's two sorts of terrace. Its lattice is r²SCAN+rVV10's, from our DFT code. Its free atoms were relaxed in r²SCAN in VASP, to a largest force of 0.02 eV/Å.", "threshold_in_r²SCAN": {"eV": 6.06, "between_eV": [5.894, 6.218], "found": "as the middle of those two kicks, to within 2.7%", "the_H_leaves_just_above_it_as": "H", "ratio_to_the_frozen_removal_energy": 1.14}, "the_kicked_atoms": {"about": "In r²SCAN, before the kick. Bonds are judged by distance, up to 1.25 times the covalent radii's sum, but none is counted between a compound's cations, and only one for an H on a non-metal. Bader's charges scatter by about 0.1 e between like atoms, and divide a bond between the host's own atoms unreliably.", "kicked_mass_Da": 1.0, "depth_of_the_H_under_the_highest_atom_Å": 0.0, "bonds_to_the_rest_Å": {"H–O": [0.97]}, "Bader_charges_e": {"the_kicked_H": 0.67, "mean_of_the_atoms_that_hold_it": {"O": -1.47}}, "the_slab's_gap_on_these_k_points_eV": 3.1}, "frozen_removal_energy": {"about": "The energy to take the kicked atoms far away with every atom frozen, theirs and the slab's, as single points on the r²SCAN structure. The slab and the free atoms are each neutral, and each the lowest that a few starting spins led to. The other methods start from r²SCAN's electronic states, and only rVV10 has long-range dispersion. Nothing relaxes, so it's more than a desorption energy.", "eV": {"r²SCAN": 5.33, "r²SCAN+rVV10": 5.37, "PBEsol": 5.4, "RPBE": 4.97, "HSE06": 5.43}, "the_methods": "agree that it costs energy", "spread_eV": 0.45, "spread_%_of_r²SCAN's": 8.5, "moments_in_r²SCAN_μB": {"free H": 1, "the slab that is left": 0.97}}, "trials_in_r²SCAN": [{"kick_eV": 5.894, "outcome": "the H turned back", "after_fs": 12, "steps_calculated": 27, "highest_rise_Å": 1.4, "gained_by_changes_of_spin_state_eV": 0.02, "drift_of_the_total_energy_%_of_the_kick": 0.6}, {"kick_eV": 6.218, "outcome": "H leaves", "after_fs": 33, "steps_calculated": 57, "highest_rise_Å": 3.08, "kinetic_energy_along_the_normal_eV": 0.19, "binding_that_remains_eV": 0.01, "spare_eV": 0.18, "gained_by_changes_of_spin_state_eV": 0.01, "drift_of_the_total_energy_%_of_the_kick": 0.1}, {"kick_eV": 7.769, "outcome": "H leaves", "after_fs": 12, "steps_calculated": 39, "highest_rise_Å": 2.86, "kinetic_energy_along_the_normal_eV": 1.99, "binding_that_remains_eV": 0.01, "spare_eV": 1.96, "gained_by_changes_of_spin_state_eV": 0.04, "drift_of_the_total_energy_%_of_the_kick": 0.2}], "the_slowest_flight_that_left": {"about": "In r²SCAN, after the kick of 6.218 eV. The rise, the kinetic energy and the pull are along the normal, for the centre of mass of the kicked atoms with any ligands that hung on them, less any that have broken away. Their moment is that within the PAW spheres, which hold only part of it.", "columns": ["fs", "rise_Å", "kinetic_energy_eV", "the_cell's_potential_energy_eV", "pull_back_eV_per_Å", "moment_μB"], "rows": [[1.63, 0.53, 4.57, 1.56, 5.29, 0.0], [3.71, 1.03, 1.79, 3.94, 5.26, 0.0], [8.23, 1.54, 0.24, 5.31, 1.05, 0.3], [16.05, 2.02, 0.22, 5.42, -0.03, 0.38], [23.72, 2.51, 0.21, 5.35, 0.03, 0.38], [32.22, 3.03, 0.19, 5.42, 0.02, 0.38]], "hardest_pull_eV_per_Å": 5.68, "at_a_rise_of_Å": 0.79, "as_H_comes_clear": {"angle_from_the_normal_deg": 58, "kinetic_energy_of_its_sideways_motion_eV": 0.5, "kinetic_energy_of_the_slab_eV": 0.09, "largest_move_of_an_atom_of_the_slab_Å": 0.19}}, "least_energy_of_a_particle_that_could_give_the_kick": {"about": "By the kinematics of one elastic head-on collision, from the r²SCAN threshold. They hold only for one direct hit from behind the atom, as by an electron that has crossed a thin foil, and aren't thresholds for a plasma's ions.", "an_ion_eV": {"He": 9.42, "Ne": 33.4, "Ar": 63.1, "Kr": 129.0, "Xe": 200.0}, "an_electron_keV": 2.78}, "tests_of_the_method": {"The frozen removal energy in r²SCAN on a Γ-centred 3×3 mesh": {"eV": 5.33, "difference_eV": 0.0, "difference_%": -0.1}}, "structure": {"about": "In Å, with atoms counted from 0.", "cell": [[10.652, 0.0, 0.0], [-5.326, 9.225, 0.0], [0.0, 0.0, 25.3]], "symbols": ["C", "C", "C", "C", "C", "C", "C", "C", "C", "C", "C", "C", "Si", "Si", "Si", "Si", "Si", "Si", "Si", "Si", "Si", "Si", "Si", "Si", "C", "C", "C", "C", "C", "C", "C", "C", "C", "C", "C", "C", "Si", "Si", "Si", "Si", "Si", "Si", "Si", "Si", "Si", "Si", "Si", "Si", "C", "C", "C", "C", "C", "C", "C", "C", "C", "C", "C", "C", "Si", "Si", "Si", "Si", "Si", "Si", "Si", "Si", "Si", "Si", "Si", "Si", "C", "C", "C", "C", "C", "C", "C", "C", "C", "C", "C", "C", "Si", "Si", "Si", "Si", "Si", "Si", "Si", "Si", "Si", "Si", "Si", "Si", "H", "H", "H", "H", "H", "H", "H", "H", "H", "H", "H", "H", "O", "H", "O", "H", "O", "H", "O", "H", "O", "H", "O", "H", "O", "H", "O", "H", "O", "H", "O", "H", "O", "H", "O", "H"], "positions": [[-2.663, 4.612, 3.098], [-2.663, 7.687, 3.098], [0.0, 0.0, 3.098], [0.0, 3.075, 3.098], [0.0, 6.15, 3.098], [2.663, 1.537, 3.098], [2.663, 4.612, 3.098], [2.663, 7.687, 3.098], [5.326, 0.0, 3.098], [5.326, 3.075, 3.098], [5.326, 6.15, 3.098], [7.989, 1.537, 3.098], [-1.775, 6.15, 3.729], [3.551, 0.0, 3.729], [0.888, 1.537, 3.729], [0.888, 4.612, 3.729], [0.888, 7.687, 3.729], [3.551, 3.075, 3.729], [3.551, 6.15, 3.729], [8.876, 0.0, 3.729], [6.214, 1.537, 3.729], [6.214, 4.612, 3.729], [-4.438, 7.687, 3.729], [-1.775, 3.075, 3.729], [-1.775, 6.151, 5.617], [3.551, 0.001, 5.617], [0.888, 1.536, 5.617], [0.888, 4.611, 5.617], [0.888, 7.686, 5.617], [3.551, 3.076, 5.617], [3.551, 6.151, 5.617], [8.877, 0.001, 5.617], [6.214, 1.536, 5.617], [6.214, 4.611, 5.617], [-4.438, 7.686, 5.617], [-1.775, 3.076, 5.617], [-2.662, 4.614, 6.245], [-2.662, 7.689, 6.245], [-5.325, 9.223, 6.245], [0.0, 3.073, 6.245], [0.001, 6.148, 6.245], [2.663, 1.539, 6.245], [2.664, 4.614, 6.245], [2.663, 7.689, 6.245], [0.001, 9.223, 6.245], [5.326, 3.073, 6.245], [5.326, 6.148, 6.245], [7.989, 1.539, 6.245], [-2.662, 4.616, 8.129], [-2.662, 7.691, 8.129], [5.327, 9.22, 8.129], [0.001, 3.07, 8.129], [0.001, 6.145, 8.129], [2.664, 1.541, 8.129], [2.664, 4.616, 8.129], [2.664, 7.691, 8.129], [0.001, 9.22, 8.129], [5.327, 3.07, 8.129], [5.327, 6.145, 8.129], [7.99, 1.541, 8.129], [-0.887, 4.606, 8.763], [-0.887, 7.681, 8.763], [1.776, 0.006, 8.763], [1.776, 3.08, 8.763], [1.776, 6.155, 8.763], [4.439, 1.531, 8.763], [4.439, 4.606, 8.763], [4.439, 7.681, 8.763], [7.102, 0.006, 8.763], [7.102, 3.08, 8.763], [-3.55, 6.155, 8.763], [9.765, 1.531, 8.763], [-0.88, 4.596, 10.655], [-0.88, 7.671, 10.655], [1.782, 0.016, 10.656], [1.783, 3.091, 10.655], [1.782, 6.166, 10.655], [4.446, 1.521, 10.656], [4.446, 4.596, 10.656], [4.446, 7.671, 10.656], [7.108, 0.016, 10.655], [7.108, 3.091, 10.656], [-3.543, 6.166, 10.656], [9.771, 1.521, 10.655], [-2.648, 4.631, 11.263], [-2.648, 7.706, 11.263], [-5.311, 9.205, 11.263], [0.015, 3.055, 11.263], [0.015, 6.13, 11.263], [2.678, 1.557, 11.263], [2.677, 4.631, 11.263], [2.677, 7.706, 11.263], [0.015, 9.205, 11.263], [5.341, 3.055, 11.263], [5.34, 6.13, 11.263], [8.003, 1.556, 11.263], [-2.663, 4.613, 2.0], [-2.663, 7.688, 2.0], [0.0, 0.0, 2.0], [0.0, 3.075, 2.0], [0.0, 6.15, 2.0], [2.663, 1.538, 2.0], [2.663, 4.613, 2.0], [2.663, 7.688, 2.0], [5.326, 0.0, 2.0], [5.326, 3.075, 2.0], [5.326, 6.15, 2.0], [7.989, 1.538, 2.0], [-2.547, 4.709, 12.914], [7.302, 5.073, 13.327], [-2.546, 7.785, 12.914], [-3.347, 8.152, 13.326], [-5.211, 9.128, 12.914], [4.64, 8.762, 13.326], [0.116, 2.978, 12.914], [-0.686, 2.61, 13.325], [0.116, 6.052, 12.914], [-0.686, 5.686, 13.326], [2.779, 1.636, 12.914], [1.978, 2.006, 13.325], [2.778, 4.709, 12.914], [1.976, 5.077, 13.325], [2.778, 7.784, 12.914], [1.976, 8.151, 13.325], [0.116, 9.127, 12.914], [-0.685, 8.758, 13.325], [5.442, 2.976, 12.914], [4.642, 2.607, 13.326], [5.442, 6.053, 12.914], [4.639, 5.688, 13.326], [8.105, 1.634, 12.914], [7.303, 2.001, 13.326]], "held_atoms": [0, 1, 2, 3, 4, 5, 6, 7, 8, 9, 10, 11, 12, 13, 14, 15, 16, 17, 18, 19, 20, 21, 22, 23, 96, 97, 98, 99, 100, 101, 102, 103, 104, 105, 106, 107], "kicked_atoms": [109], "direction_of_the_kick": [0, 0, 1], "moves_of_over_0.2_Å_by_the_end_of_the_trial_at_6.218_eV": {"H 109": [2.67, -1.5, 3.08]}}, "run_times": ["r²SCAN relaxation in VASP (132 atoms): 755 s on 32 vCPUs (Intel Xeon).", "single point in VASP (r²SCAN), 6 runs (131 to 132 atoms): 136 to 1,405 s each on 32 vCPUs (AMD EPYC, Intel Xeon).", "single points of a free atom or molecule in VASP, in several spin states (r²SCAN) (1 atoms): 19 s on 16 vCPUs (Intel Xeon).", "a leg of a r²SCAN trajectory in VASP, 6 runs (132 atoms): 2,057 to 4,650 s each on 32 vCPUs (AMD EPYC, Intel Xeon).", "single points in VASP (r²SCAN, r²SCAN+rVV10, PBEsol, RPBE), 2 runs (131 to 132 atoms): 314 to 974 s each on 32 vCPUs (AMD EPYC, Intel Xeon).", "single points of a free atom or molecule in VASP, in several spin states (r²SCAN, r²SCAN+rVV10, PBEsol, RPBE) (1 atoms): 44 s on 16 vCPUs (Intel Xeon).", "r²SCAN single point in VASP, with Bader's charges by critic2 (132 atoms): 151 s on 32 vCPUs (AMD EPYC).", "single points in VASP (r²SCAN, HSE06), 2 runs (131 to 132 atoms): 1,801 to 4,839 s each on 32 vCPUs (AMD EPYC).", "single points of a free atom or molecule in VASP, in several spin states (r²SCAN, HSE06) (1 atoms): 64 s on 16 vCPUs (AMD EPYC)."]}